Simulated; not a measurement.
{"material": "amorphous Si₄₉Al₂₅B₁₄Ti₁₂ oxide", "family": "silicate glasses and oxynitrides", "design": {"base": "Si", "second": "Al", "second_percent": 25, "third": "Ti", "third_percent": 12, "fourth": "B", "fourth_percent": 14, "nitrogen": 0}, "nominal_atomic_percent": {"Al": 8.91, "B": 4.99, "O": 64.35, "Si": 17.47, "Ti": 4.28}, "method": "One cell of this glass, which learned potentials quenched from the melt and DFT then relaxed. One cell's values scatter about the glass's. Springs kept the hot anions from pairing. So fast a quench leaves more disorder than a real glass has, and the composition may really crystallise or unmix. VASP then calculated the cells in r²SCAN+rVV10 at one k-point, without spin. A cell counts as relaxed if no force is over 0.15 eV/Å. A learned potential proposes how the ions follow a strain or a field, and directions in which it slides are pinned. That can leave one cell's modulus a fifth too high. The moduli are Voigt's averages, an upper bound. Neighbours are counted within 1.32 times the cation's usual distance to its three nearest anions, and their means are over the cations. The mean bond length averages each kind of bond's median. The formation energy is from the elements' crystals and molecules, whose runs had their own cutoff and k-meshes, with no correction. The electrons' responses are plain r²SCAN's. The spectrum is of independent electrons on a finer mesh, with the empty bands raised by HSE06's shift. Tauc's line is fitted where α is 30,000 to 100,000 per cm, and no gap is given where it ends well below the cells' lowest transitions. The index is at 633 nm, from ε∞ in a finite field, with that spectrum's dispersion.", "check_against_measurements": {"summary": "Against measurements on dense films and bulk glasses of oxides and oxynitrides, this method's mean error, and its root-mean-square error in a change, were: density 1% low and 5% (45 cases); Young's modulus 18% low and 21% (29 cases); index 1% high and 3% (34 cases); dielectric constant κ 3% low and 37% (76 cases); Tauc gap 13% low and 23% (31 cases, and 1 with no value). Over amorphous materials of all sorts, they were 1% high and 2% for 50 bond lengths, and 1% high and 13% for 53 coordination numbers. No formation energy or thermal conductivity was compared.", "properties": {"density": {"bar": "met", "least_change_taken_as_resolved": "12%"}, "Young's modulus": {"bar": "missed, with an error in a change of 21% (23% among films), against a bar of 11% and 64% for predicting no change", "least_change_taken_as_resolved": "26%"}, "refractive index": {"bar": "missed, with an error in a change of 4.1% among films, against a bar of 3.5% and 19% for predicting no change", "least_change_taken_as_resolved": "7%"}, "dielectric constant κ": {"bar": "missed, with an error in a change of 37% (45% among films), against a bar of 15% and 90% for predicting no change", "least_change_taken_as_resolved": "57%"}, "Tauc gap": {"bar": "missed, with an error in a change of 23%, against a bar of 9% and 39% for predicting no change", "least_change_taken_as_resolved": "26%"}, "mean bond length": {"bar": "missed, with an error in a change of 2.7% among films, against a bar of 2% and 22% for predicting no change", "least_change_taken_as_resolved": "4%"}, "mean coordination number": {"bar": "missed, with an error in a change of 13% (15% among films), against a bar of 10% and 69% for predicting no change", "least_change_taken_as_resolved": "17%"}}}, "atoms_in_the_cell": {"Al": 9, "B": 5, "O": 65, "Si": 18, "Ti": 4}, "density_g_per_cm3": 2.439, "youngs_modulus_gpa": 65.143, "mean_coordination": 4.028, "mean_bond_length_angstrom": 1.668, "formation_energy_ev_per_atom": -2.97, "static_dielectric_constant": 5.394, "refractive_index": 1.579, "tauc_gap_ev": 4.728, "bulk_modulus_gpa": 39.17, "shear_modulus_gpa": 26.636, "electronic_dielectric_constant": 2.448, "hse06_gap_between_levels_at_gamma_ev": 4.473, "failures": [], "structure_from_the_learned_potential": {"cubic_cell_side_angstrom": 11.134, "positions_angstrom": {"Al": [[0.164, 7.68, 11.124], [0.796, 10.602, 9.57], [8.596, 6.927, 1.547], [3.34, 0.328, 10.378], [2.79, 0.932, 7.569], [2.297, 6.317, 4.774], [7.275, 2.308, 9.081], [5.281, 7.825, 1.932], [0.229, 1.093, 4.99]], "B": [[10.983, 1.165, 0.551], [5.231, 4.572, 9.056], [5.364, 0.696, 8.345], [2.182, 10.964, 5.148], [9.673, 2.925, 9.065]], "O": [[6.9, 8.226, 10.179], [6.12, 10.752, 3.527], [6.971, 7.701, 7.688], [1.649, 4.759, 9.516], [9.637, 0.921, 0.035], [10.475, 8.66, 3.907], [4.738, 8.263, 3.502], [0.782, 9.386, 10.928], [11.094, 2.504, 1.086], [10.945, 2.993, 9.183], [2.405, 10.954, 8.925], [1.486, 9.131, 2.376], [6.65, 1.017, 8.115], [1.286, 6.697, 0.806], [0.414, 7.282, 9.166], [7.373, 4.52, 3.971], [2.617, 6.154, 3.09], [0.991, 10.558, 4.515], [9.734, 7.785, 0.629], [3.376, 10.552, 4.86], [5.847, 3.351, 9.34], [9.689, 3.699, 3.174], [10.489, 3.228, 6.176], [7.171, 1.679, 10.765], [7.953, 5.958, 9.348], [5.338, 3.715, 0.87], [5.239, 5.103, 7.813], [6.065, 6.391, 5.67], [9.074, 6.426, 3.2], [8.655, 3.558, 9.813], [7.865, 1.091, 2.109], [0.039, 9.788, 8.256], [5.23, 9.184, 0.814], [4.962, 0.51, 9.706], [9.851, 0.868, 5.801], [0.543, 2.164, 3.705], [7.166, 7.98, 1.669], [7.705, 10.325, 0.331], [10.829, 5.309, 7.673], [0.275, 0.169, 1.526], [2.271, 2.461, 8.223], [0.774, 4.553, 2.34], [1.816, 0.838, 6.041], [1.741, 8.011, 4.841], [5.391, 3.878, 5.564], [5.322, 1.122, 1.486], [9.182, 8.263, 8.891], [10.363, 5.411, 10.31], [7.837, 2.721, 5.783], [3.288, 2.128, 10.704], [10.442, 7.797, 6.61], [4.455, 0.669, 7.339], [2.934, 4.691, 0.892], [8.275, 5.355, 0.792], [2.811, 10.676, 0.67], [0.75, 1.029, 10.452], [4.985, 6.285, 1.339], [9.499, 5.436, 5.343], [4.603, 5.259, 10.043], [5.683, 9.081, 5.957], [0.936, 5.301, 5.287], [6.148, 2.186, 3.789], [3.53, 5.821, 5.88], [8.939, 2.21, 8.066], [7.994, 8.097, 5.269]], "Si": [[8.779, 5.107, 10.451], [0.935, 8.966, 3.876], [7.757, 7.537, 9.047], [4.465, 5.049, 0.522], [6.769, 9.046, 0.412], [1.379, 10.197, 1.163], [6.635, 7.807, 6.146], [6.36, 0.999, 2.734], [0.332, 5.571, 9.132], [1.9, 5.581, 1.79], [4.978, 5.311, 6.234], [10.593, 8.314, 8.136], [6.666, 3.307, 4.788], [9.222, 2.205, 6.402], [10.856, 4.813, 6.139], [8.148, 0.72, 0.55], [0.005, 3.171, 2.558], [8.906, 4.926, 3.817]], "Ti": [[1.67, 2.886, 9.787], [9.616, 7.507, 4.981], [4.967, 9.71, 4.437], [5.224, 2.171, 0.014]]}}, "structure_relaxed_by_dft": {"cubic_cell_side_angstrom": 11.145, "positions_angstrom": {"Al": [[0.168, 7.699, 11.132], [0.806, 10.604, 9.576], [8.609, 6.942, 1.554], [3.348, 0.334, 10.393], [2.783, 0.939, 7.579], [2.295, 6.326, 4.778], [7.284, 2.314, 9.095], [5.298, 7.845, 1.948], [0.233, 1.085, 4.994]], "B": [[10.997, 1.167, 0.543], [5.241, 4.581, 9.059], [5.37, 0.711, 8.352], [2.184, 10.972, 5.151], [9.682, 2.928, 9.086]], "O": [[6.915, 8.219, 10.203], [6.132, 10.74, 3.505], [6.962, 7.705, 7.7], [1.639, 4.754, 9.532], [9.645, 0.934, 0.033], [10.484, 8.658, 3.902], [4.749, 8.267, 3.523], [0.784, 9.396, 10.938], [11.125, 2.506, 1.081], [10.954, 3.001, 9.215], [2.415, 10.968, 8.937], [1.487, 9.143, 2.38], [6.661, 1.027, 8.124], [1.28, 6.7, 0.795], [0.4, 7.281, 9.187], [7.392, 4.512, 3.968], [2.607, 6.175, 3.09], [0.988, 10.563, 4.517], [9.748, 7.786, 0.623], [3.379, 10.567, 4.849], [5.854, 3.356, 9.348], [9.715, 3.708, 3.168], [10.502, 3.23, 6.188], [7.174, 1.681, 10.776], [7.951, 5.951, 9.348], [5.354, 3.73, 0.866], [5.238, 5.109, 7.815], [6.076, 6.406, 5.675], [9.081, 6.432, 3.204], [8.654, 3.557, 9.832], [7.872, 1.091, 2.106], [0.037, 9.788, 8.273], [5.237, 9.198, 0.82], [4.966, 0.531, 9.72], [9.867, 0.863, 5.811], [0.546, 2.158, 3.71], [7.178, 7.995, 1.68], [7.711, 10.337, 0.323], [10.819, 5.306, 7.692], [0.271, 0.163, 1.519], [2.255, 2.46, 8.242], [0.785, 4.554, 2.333], [1.805, 0.823, 6.057], [1.738, 8.02, 4.851], [5.413, 3.889, 5.567], [5.328, 1.135, 1.486], [9.186, 8.256, 8.89], [10.358, 5.405, 10.322], [7.854, 2.733, 5.798], [3.294, 2.135, 10.723], [10.463, 7.785, 6.615], [4.453, 0.69, 7.348], [2.947, 4.711, 0.89], [8.266, 5.376, 0.793], [2.814, 10.693, 0.671], [0.751, 1.024, 10.452], [4.995, 6.312, 1.33], [9.517, 5.441, 5.342], [4.627, 5.275, 10.054], [5.687, 9.105, 5.972], [0.945, 5.309, 5.315], [6.167, 2.162, 3.813], [3.544, 5.831, 5.861], [8.951, 2.221, 8.077], [8.001, 8.114, 5.277]], "Si": [[8.773, 5.11, 10.464], [0.932, 8.975, 3.88], [7.758, 7.536, 9.053], [4.479, 5.069, 0.522], [6.777, 9.055, 0.415], [1.382, 10.205, 1.164], [6.64, 7.824, 6.154], [6.369, 0.992, 2.736], [0.319, 5.567, 9.15], [1.902, 5.593, 1.786], [4.99, 5.319, 6.234], [10.601, 8.311, 8.143], [6.683, 3.305, 4.794], [9.236, 2.203, 6.414], [10.867, 4.818, 6.154], [8.157, 0.721, 0.545], [0.021, 3.169, 2.56], [8.925, 4.929, 3.813]], "Ti": [[1.662, 2.883, 9.811], [9.622, 7.516, 4.991], [4.973, 9.725, 4.446], [5.231, 2.185, 0.015]]}}, "run_times": ["melt and quench on the learned potential PET-MAD-S 1.6 (with VASP's single points, to correct its pressure), 6 runs (98 to 101 atoms): 5,877 to 10,572 s each on 4 vCPUs (AMD EPYC).", "r²SCAN+rVV10 relaxation in VASP, 6 runs (98 to 101 atoms): 360 to 773 s each on 16 vCPUs (AMD EPYC, Intel Xeon).", "r²SCAN response to a field in VASP, 4 runs (98 to 101 atoms): 875 to 1,583 s each on 16 vCPUs (AMD EPYC, Intel Xeon).", "r²SCAN response to a field in VASP (again, by damped steps, as the Born charges had missed their sum rule), 2 runs (98 to 101 atoms): 1,061 to 3,151 s each on 16 vCPUs (AMD EPYC, Intel Xeon).", "r²SCAN+rVV10 force constants in VASP, 4 runs (98 to 101 atoms): 492 to 804 s each on 16 vCPUs (AMD EPYC, Intel Xeon).", "r²SCAN+rVV10 elastic constants in VASP, 6 runs (98 to 101 atoms): 888 to 1,480 s each on 16 vCPUs (AMD EPYC, Intel Xeon).", "HSE06 levels in VASP, 4 runs (98 to 101 atoms): 158 to 290 s each on 16 vCPUs (AMD EPYC, Intel Xeon).", "r²SCAN optical spectrum in VASP, 4 runs (98 to 101 atoms): 523 to 1,262 s each on 16 vCPUs (AMD EPYC, Intel Xeon)."]}